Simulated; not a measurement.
{"material": "amorphous Sb₃₅Ge₇Se₅₈", "family": "selector and phase-change alloys", "design": {"base": "Se", "second": "Ge", "second_percent": 7, "third": "Sb", "third_percent": 35, "fourth": null, "fourth_percent": 0}, "nominal_atomic_percent": {"Ge": 7.0, "Sb": 35.0, "Se": 58.0}, "method": "A learned potential (a NEP) cooled 6 melts of about 100 atoms (starting temperature 1200 K) at 0.7 K/ps, under 0.3 GPa, and another, PET-MAD, annealed them. r²SCAN+rVV10 then relaxed each glass's atoms and volume at 0 K. The melts were cooled under a load, which was chosen to bring six trial glasses near their measured densities. So fast a quench leaves more disorder than a real glass has, and the composition may really crystallise or unmix. VASP then calculated the cells in r²SCAN+rVV10 at one k-point, without spin. A cell counts as relaxed if no force is over 0.15 eV/Å. A learned potential proposes how the ions follow a strain or a field, and directions in which it slides are pinned. That can leave one cell's modulus a fifth too high. The moduli are Voigt's averages, an upper bound. Neighbours are counted within 0.4 Å of the sum of their covalent radii but not across four-membered rings, and their means are over the atoms. The mean bond length averages each kind of bond's median. The formation energy is from the elements' crystals and molecules, whose runs had their own cutoff and k-meshes, with no correction. The electrons' responses are plain r²SCAN's. The spectrum is of independent electrons on a finer mesh, with the empty bands raised by HSE06's shift. Tauc's line is fitted where α is 100,000 to 400,000 per cm. The index is at 1550 nm, from that spectrum alone. The index leaves out the defects' absorption, below the Tauc gap or under 0.25 eV in r²SCAN. A nearly gapless cell's index can be a fifth from the others'.", "check_against_measurements": {"summary": "Against measurements on chalcogenide films and glasses, this method's mean error, and its root-mean-square error in a change, were: density 3% low and 4% (32 cases, and 1 with no value); Young's modulus 14% low and 20% (32 cases); index 7% high and 11% (18 cases); dielectric constant κ 4% high and 24% (8 cases, and 2 with no value); Tauc gap 22% low and 29% (27 cases). Over amorphous materials of all sorts, they were 1% high and 2% for 50 bond lengths, and 1% high and 13% for 53 coordination numbers. Between like materials the Tauc gap did no better than predicting no change. There were too few cases to judge dielectric constant κ. No formation energy or thermal conductivity was compared.", "properties": {"density": {"bar": "met", "least_change_taken_as_resolved": "10%"}, "Young's modulus": {"bar": "missed, with an error in a change of 20%, against a bar of 13% and 44% for predicting no change", "least_change_taken_as_resolved": "22%"}, "refractive index": {"bar": "missed, with an error in a change of 11%, against a bar of 3.5% and 22% for predicting no change", "least_change_taken_as_resolved": "13%"}, "mean bond length": {"bar": "missed, with an error in a change of 2.7% among films, against a bar of 2% and 22% for predicting no change", "least_change_taken_as_resolved": "4%"}, "mean coordination number": {"bar": "missed, with an error in a change of 13% (15% among films), against a bar of 10% and 69% for predicting no change", "least_change_taken_as_resolved": "17%"}}, "failed": {"Tauc gap, between like materials": "an error in a change of 29%, against a bar of 9% and 24% for predicting no change"}}, "remarks": ["Tauc's line is fitted to the cells' mean r²SCAN spectrum of independent electrons, raised by that much, where α is 100,000 to 400,000 cm⁻¹."], "density_g_per_cm3": {"mean": 5.04, "standard_error": 0.014, "cells": 6}, "youngs_modulus_gpa": {"mean": 18.105, "standard_error": 0.642, "cells": 6}, "refractive_index": {"mean": 3.244, "standard_error": 0.04, "cells": 4}, "static_dielectric_constant": {"mean": 23.881, "standard_error": 1.813, "cells": 4}, "tauc_gap_ev": {"mean": 1.336, "standard_error": 0.049, "cells": 4}, "mean_coordination": {"mean": 2.587, "standard_error": 0.029, "cells": 6}, "mean_bond_length_angstrom": {"mean": 2.603, "standard_error": 0.003, "cells": 6}, "formation_energy_ev_per_atom": {"mean": -0.178, "standard_error": 0.003, "cells": 6}, "reuss_lower_bound_on_youngs_modulus_gpa": 15.904, "neighbours": {"Ge": {"Ge": {"number": 0.048, "median_distance_angstrom": 2.729}, "Sb": {"number": 0.214, "median_distance_angstrom": 2.714}, "Se": {"number": 3.619, "median_distance_angstrom": 2.388}}, "Sb": {"Ge": {"number": 0.043, "median_distance_angstrom": 2.714}, "Sb": {"number": 0.314, "median_distance_angstrom": 2.94}, "Se": {"number": 2.767, "median_distance_angstrom": 2.638}}, "Se": {"Ge": {"number": 0.437, "median_distance_angstrom": 2.388}, "Sb": {"number": 1.67, "median_distance_angstrom": 2.638}}}, "spectrum": {"note": "Near and below the gap it includes the defect states that so fast a quench leaves.", "photon_energy_ev": [0.3, 0.8, 1.3, 1.8, 2.3, 2.8, 3.3, 3.8, 4.3], "epsilon_2": [0.0, 0.001, 0.673, 3.015, 7.081, 11.005, 12.904, 13.203, 12.175]}, "notes_on_the_results": {"remarks": ["HSE06's highest filled and lowest empty levels at Γ, which may be a defect's, lie 1.49, 1.30, 1.01, 1.22 eV apart in the cells. It puts the six levels on each side of the gap 0.38 eV further apart, on average, than r²SCAN does.", "The cells' own indices are 3.188, 3.360, 3.202, 3.222, and those cells' mean density is 5.050 g/cm³."]}, "run_times": ["melt and quench on a learned NEP in LAMMPS, and an anneal on PET-MAD-S 1.6, 6 runs (98 to 102 atoms): 696 to 1,176 s each on 4 vCPUs (AMD EPYC, Intel Xeon).", "r²SCAN+rVV10 relaxation in VASP, 6 runs (98 to 102 atoms): 946 to 1,990 s each on 16 vCPUs (AMD EPYC, Intel Xeon).", "r²SCAN response to a field in VASP, 4 runs (98 to 102 atoms): 1,075 to 3,259 s each on 16 vCPUs (AMD EPYC, Intel Xeon).", "r²SCAN+rVV10 force constants in VASP, 4 runs (98 to 102 atoms): 559 to 883 s each on 16 vCPUs (AMD EPYC, Intel Xeon).", "r²SCAN+rVV10 elastic constants in VASP, 6 runs (98 to 102 atoms): 894 to 1,568 s each on 16 vCPUs (AMD EPYC, Intel Xeon).", "HSE06 levels in VASP, 4 runs (98 to 102 atoms): 146 to 250 s each on 16 vCPUs (AMD EPYC, Intel Xeon).", "r²SCAN optical spectrum in VASP, 4 runs (98 to 102 atoms): 421 to 579 s each on 16 vCPUs (AMD EPYC, Intel Xeon)."]}